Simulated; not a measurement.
{"formula": "Y2Ir2Sn", "space_group": "Immm", "property": "Bader charges", "method": {"name": "r²SCAN, with Bader's analysis of the density", "program": "our DFT code", "known_error": "In our tests on over 100 crystals, our DFT code's and VASP's mean charges of an element differed by 0.01 e in the median, and by about 0.3 e at most, in perchlorates, where our DFT code's match a calculation with all the electrons."}, "notes": ["A Bader charge is not an oxidation state: in a salt it's usually smaller, and in an alloy it also counts how the atoms share the space.", "Our own script averages the atoms' charges, and gives any maximum of the density on a bond between two like atoms of a non-metal or metalloid to those atoms.", "Electrons between the atoms, as in an electride, count as an atom's unless the density has a maximum there.", "The values leave out spin–orbit coupling."], "structure": {"cell": {"a": 4.349, "b": 5.842, "c": 8.461}, "sites": [["Y", "4i", 0, 0, 0.2955], ["Ir", "4g", 0, 0.2808, 0], ["Sn", "2b", 0, 0.5, 0.5]], "relaxed_in": "r²SCAN", "starting_structure": "a calculated one from the Alexandria database"}, "values": {"mean_charges_e": {"Y": 1.72, "Ir": -1.65, "Sn": -0.15}, "mean_basin_volumes_Å3": {"Y": 15.2, "Ir": 26.6, "Sn": 23.8}}, "ground_state": {"method": "r²SCAN", "program": "our DFT code", "energy_above_hull_meV_per_atom": 22, "magnetic_order": "none"}, "notes_on_the_results": {"notes": ["The remaining notes are on the crystal's structure and ground state.", "The crystal lies 22 meV per atom above another structure of this formula, one from Alexandria in space group C2/c."]}, "run_times": {"this_property": ["Our DFT code, r²SCAN single point with Bader charges (5 atoms, 864 k-points): 14 s on 4 vCPUs (AMD EPYC)."]}}